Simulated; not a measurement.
{"formula": "CuGa2O4", "space_group": "Imma", "property": "relaxed structure and formation energy", "method": {"name": "r²SCAN", "program": "dft", "known_error": "On oxides and halides in our tests, it missed measured formation enthalpies by 0.07 eV per atom and volumes by 1% on average. Its competing phases and elements may have used any of our builds. Put on one zero, their energies agreed within 0.13 meV per atom in nine of ten, but about one magnetic run in fifty ended in another state."}, "notes": ["A learned potential took the relaxation's first steps, and DFT finished it. No distortion of lower symmetry was looked for, except any that an order of spins or orbitals brings, so the crystal may be unstable against one.", "The hull is built from a list of measured and predicted phases of these elements, in the same method. Most of those were relaxed by a learned potential and then loosely by DFT, which in a few left the potential's cell as it was.", "In our tests the cohesive energies of 22 transition metals missed by 0.4 eV per atom on average, and a compound carries its elements' errors in proportion.", "A label such as Ga1 counts that element's sites, in the structure's order.", "The formation energy is relative to fcc Cu, α-Ga and O₂ molecules.", "The relaxed crystal is itself among the listed phases, one from the Materials Project.", "Its gap is called direct or indirect in the zone of the magnetic cell, which is twice as large as the crystal's primitive cell and folds its bands.", "r²SCAN can choose the wrong magnetic order, or give one to a crystal that really has none."], "caution": "Some of these results are doubtful; see the notes after them.", "values": {"formation_energy_eV_per_atom": -1.676, "energy_above_hull_meV_per_atom": 35, "cohesive_energy_eV_per_atom": 4.67, "band_gap_eV": 1.18, "gap_is_direct": false, "least_direct_gap_eV": 1.26, "density_g_per_cm3": 6.2, "volume_Å3_per_atom": 10.21, "magnetic_order": "antiferromagnetic", "kind_of_order_is_decided_in_this_method": true, "net_moment_μB_per_formula_unit": 0.0, "dimensions_of_bonding": 3, "is_polar": false, "nearest_neighbours_Å": {"Ga–O": 1.86, "Cu–O": 1.97}, "neighbours": {"Cu": "6 O (4 at 1.97 and 2 at 2.30 Å) [CuO₆ octahedron, uneven bonds, angles 84 to 96°]", "Ga1": "6 O (4 at 1.97 and 2 at 2.03 Å) [GaO₆ octahedron, angles 85 to 95°]", "Ga2": "4 O (2 at 1.86 and 2 at 1.89 Å) [GaO₄ tetrahedron]", "O1": "2 Ga at 1.89 and 2.03 Å and 2 Cu at 1.97 Å", "O2": "3 Ga (1 at 1.86 and 2 at 1.97 Å) and 1 Cu at 2.30 Å"}, "shortest_distances_of_other_pairs_Å": {"Cu–Cu": 2.84, "Ga–Ga": 2.89, "Cu–Ga": 2.98}, "lowest_mixture_of_other_formulas": [{"formula": "Ga2O3", "space_group": "C2/m", "share_of_atoms": 0.714, "formation_energy_eV_per_atom": -2.087, "structure_is_from": "the Materials Project"}, {"formula": "CuO", "space_group": "C2/c", "share_of_atoms": 0.286, "formation_energy_eV_per_atom": -0.771, "structure_is_from": "the Materials Project"}], "energy_above_that_mixture_meV_per_atom": 35}, "measured": ["Measured on CuGa2O4 (spinel, Fd-3m): density 6.17 g/cm³ (X-ray density).", "Measured on CuGa2O4 (Fd-3m): formation enthalpy -1228 kJ/mol (298 K).", "Measured on CuGa2O4 (Fd-3m): formation enthalpy -1228 kJ/mol, or -1.8182 eV/atom (298 K).", "Measured on CuGa2O4 (amorphous): optical gap 3.59 eV (film, as-deposited by RF sputtering, not crystallized, Tauc plot)."], "structure": {"cell": {"a": 5.672, "b": 5.782, "c": 8.718}, "sites": [["Cu", "4c", 0.25, 0.25, 0.25], ["Ga", "4a", 0, 0, 0], ["Ga", "4e", 0, 0.25, 0.6403], ["O", "8h", 0, 0.0148, 0.2329], ["O", "8i", 0.2354, 0.25, 0.9866]], "relaxed_in": "r²SCAN", "before_relaxation": {"source": "a calculated one from the Materials Project", "space_group": "Imma", "cell": {"a": 5.722, "b": 5.874, "c": 8.864}, "sites": [["Cu", "4c", 0.25, 0.25, 0.25], ["Ga", "4a", 0, 0, 0], ["Ga", "4e", 0, 0.25, 0.6391], ["O", "8h", 0, 0.013, 0.2336], ["O", "8i", 0.2353, 0.25, 0.9883]]}}, "notes_on_the_results": {"notes": ["Through its 6 O, Cu shares edges with 2 Cu and 4 Ga, and corners with 6 Ga. Through its 6 O, Ga1 shares edges with 4 Cu and 2 Ga, and corners with 6 Ga (Ga–O–Ga 123 to 125°). Through its 4 O, Ga2 shares corners with 6 Cu and 6 Ga (Ga–O–Ga 123 to 125°).", "Learned potentials relaxed some other structures of this formula and put them higher, and DFT didn't calculate them, so one may still be lower. The nearest is in space group Fd-3m, and is estimated to lie about 35 meV per atom higher.", "Without a U, the gap in r²SCAN of a compound with moments on an open d shell can be several times too narrow."]}, "run_times": {"relaxation_and_ground_state": ["The learned potential PET-MAD, first guess at the structure, which DFT may not use (14 atoms): 11 s on 4 vCPUs (AMD EPYC).", "r²SCAN single point, 5 runs (14 atoms): from 7 s (5×5×5 k-mesh, light settings) to 14 s (5×5×5 k-mesh, spin-polarised, light settings) on 4 vCPUs (AMD EPYC), summing to 44 s.", "r²SCAN single point, 10 runs (spin-polarised): from 6 s (28 atoms, 64 k-points, light settings) to 27 s (28 atoms, 192 k-points) on 16 vCPUs (AMD EPYC), summing to 1.8 min.", "r²SCAN relaxation, 3 runs (spin-polarised): from 10 s (14 atoms, 5×5×5 k-mesh, 6 steps) to 27 s (28 atoms, 192 k-points, 4 steps) on 16 vCPUs (AMD EPYC), summing to 54 s.", "r²SCAN single point with band energies, 3 runs (28 atoms, 192 k-points, spin-polarised): from 35 s (bands at 15 k-points) to 51 s (bands at 30 k-points) on 16 vCPUs (AMD EPYC), summing to 2.3 min.", "Together these used 84 vCPU-minutes."]}}